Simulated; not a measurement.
{"formula": "LiCu(SO4)(OH)", "space_group": "P2_1/m", "property": "relaxed structure and formation energy", "method": {"name": "r²SCAN", "program": "dft", "known_error": "On oxides and halides in our tests, it missed measured formation enthalpies by 0.07 eV per atom and volumes by 1% on average. Its competing phases and elements may have used any of our builds. Put on one zero, their energies agreed within 0.13 meV per atom in nine of ten, but about one magnetic run in fifty ended in another state."}, "notes": ["A learned potential took the relaxation's first steps, and DFT finished it. No distortion of lower symmetry was looked for, except any that an order of spins or orbitals brings, so the crystal may be unstable against one.", "The hull is built from a list of measured and predicted phases of these elements, in the same method. Most of those were relaxed by a learned potential and then loosely by DFT, which in a few left the potential's cell as it was.", "In our tests the cohesive energies of 22 transition metals missed by 0.4 eV per atom on average, and a compound carries its elements' errors in proportion.", "A label such as O1 counts that element's sites, in the structure's order.", "Our list of phases has no other structure of this formula, so none was compared.", "r²SCAN can choose the wrong magnetic order, or give one to a crystal that really has none."], "caution": "Some of these results are doubtful; see the notes after them.", "values": {"formation_energy_eV_per_atom": -1.459, "energy_above_hull_meV_per_atom": 15, "cohesive_energy_eV_per_atom": 4.23, "band_gap_eV": 1.63, "gap_is_direct": false, "least_direct_gap_eV": 1.64, "density_g_per_cm3": 3.05, "volume_Å3_per_atom": 11.1, "magnetic_order": "ferromagnetic", "kind_of_order_is_decided_in_this_method": false, "net_moment_μB_per_formula_unit": 1.0, "dimensions_of_bonding": 3, "is_polar": false, "nearest_neighbours_Å": {"H–O": 0.97, "S–O": 1.45, "Li–O": 1.88, "Cu–O": 1.9}, "neighbours": {"Li": "4 O (1 at 1.88, 1 at 1.99 and 2 at 2.01 Å) [LiO₄, with angles of 91, 108, 115 and 133°]", "Cu": "6 O (2 at 1.90, 2 at 2.00 and 2 at 2.50 Å) [CuO₆ octahedron, uneven bonds, angles 80 to 100°]", "H": "1 O at 0.97 Å, facing 2 O at 2.23 Å (O–H···O 132°)", "S": "4 O (1 at 1.45, 2 at 1.47 and 1 at 1.54 Å)", "O1": "1 S at 1.45 Å and 1 Li at 1.88 Å", "O2": "1 S at 1.54 Å and 2 Cu at 2.00 Å", "O3": "1 H at 0.97 Å, 2 Cu at 1.90 Å and 1 Li at 1.99 Å", "O4": "1 S at 1.47 Å, 1 Li at 2.01 Å and 1 Cu at 2.50 Å"}, "shortest_distances_of_other_pairs_Å": {"Cu–Cu": 2.84, "Li–Cu": 3.06}, "lowest_mixture_of_other_formulas": [{"formula": "CuSO4·H2O", "space_group": "P-1", "share_of_atoms": 0.5, "formation_energy_eV_per_atom": -1.187, "structure_is_from": "the Materials Project"}, {"formula": "Li2SO4", "space_group": "P2_1/c", "share_of_atoms": 0.389, "formation_energy_eV_per_atom": -2.043, "structure_is_from": "the Materials Project"}, {"formula": "CuO", "space_group": "C2/c", "share_of_atoms": 0.111, "formation_energy_eV_per_atom": -0.771, "structure_is_from": "the Materials Project"}], "energy_above_that_mixture_meV_per_atom": 15}, "structure": {"cell": {"a": 4.62, "b": 5.685, "c": 7.64, "beta": 95.08}, "sites": [["Li", "2e", 0.218, 0.25, 0.3414], ["Cu", "2a", 0, 0, 0], ["H", "2e", 0.6955, 0.25, 0.1694], ["S", "2e", 0.4228, 0.25, 0.7431], ["O", "2e", 0.2191, 0.25, 0.5871], ["O", "2e", 0.2503, 0.25, 0.9069], ["O", "2e", 0.8993, 0.25, 0.1491], ["O", "4f", 0.3978, 0.5361, 0.2418]], "relaxed_in": "r²SCAN", "before_relaxation": {"source": "a calculated one from the Alexandria database", "space_group": "P2_1/m", "cell": {"a": 4.808, "b": 5.71, "c": 7.741, "beta": 93.32}, "sites": [["Li", "2e", 0.2292, 0.25, 0.3406], ["Cu", "2a", 0, 0, 0], ["H", "2e", 0.7194, 0.25, 0.1843], ["S", "2e", 0.411, 0.25, 0.7383], ["O", "2e", 0.2136, 0.25, 0.5876], ["O", "2e", 0.2427, 0.25, 0.9061], ["O", "2e", 0.9155, 0.25, 0.156], ["O", "4f", 0.4183, 0.5353, 0.248]]}}, "notes_on_the_results": {"notes": ["Another state ties with parallel spins, which are shown by convention.", "Through its 4 O, Li shares edges with 2 Cu, and corners with 3 S. Through its 6 O, Cu shares edges with 2 Li and 2 Cu, and corners with 4 S. Through its 4 O, S shares corners with 3 Li and 4 Cu.", "The formation energy is relative to bcc Li, fcc Cu, H₂ molecules, orthorhombic S₈ and O₂ molecules.", "The magnetic order is undecided, since the lowest states are too close to rank with confidence.", "The band gap runs from the top of the valence bands at Γ in the majority spin to the bottom of the conduction bands at a point near k = (0, 0.38, 0) in the other. The least direct gap within one spin lies at the zone-boundary point k = (0.5, 0, −0.5). Here k is in the reciprocal axes of the conventional cell.", "Without a U, the gap in r²SCAN of a compound with moments on an open d shell can be several times too narrow."]}, "run_times": {"relaxation_and_ground_state": ["The learned potential PET-MAD, first guess at the structure, which DFT may not use (18 atoms): 15 s on 4 vCPUs (Intel Xeon).", "r²SCAN single point, 12 runs: from 9 s (18 atoms, 36 k-points, light settings) to 29 s (36 atoms, 16 k-points, spin-polarised, light settings) on 4 vCPUs (Intel Xeon), summing to 3.9 min.", "r²SCAN single point, 8 runs (spin-polarised): from 5 s (36 atoms, 18 k-points, light settings) to 43 s (36 atoms, 120 k-points) on 16 vCPUs, summing to 2.7 min.", "r²SCAN relaxation, 2 runs (spin-polarised, 8 steps): 13 s (18 atoms, 54 k-points) and 29 s (36 atoms, 24 k-points) on 16 vCPUs (Intel Xeon).", "r²SCAN single point with band energies, 2 runs (18 atoms, 240 k-points, spin-polarised): 27 s (bands at 45 k-points) and 33 s (bands at 121 k-points) on 16 vCPUs (Intel Xeon).", "Together these used 86 vCPU-minutes."]}}